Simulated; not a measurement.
{"formula": "Cd4As2Br3", "space_group": "Pa-3", "property": "the band gap in LAK, TASK, mTASK or HLE17, semilocal stand-ins for a hybrid", "method": {"name": "a meta-GGA made for gaps, starting from the crystal as relaxed in r²SCAN+rVV10", "program": "VASP 6.6.1", "settings": {"functional": "TASK"}, "run_in": "TASK", "in_general": "Each meta-GGA is self-consistent on the ground state's structure and magnetic order, without spin–orbit coupling. Against measured gaps, our mean signed errors for s–p semiconductors and for insulators over 4.5 eV were: TASK +0.1 and −0.5 eV, mTASK +0.4 and +0.5, LAK −0.2 and −2.4, HLE17 −0.3 and −1.7, and r²SCAN −0.6 and −2.5. All were low for oxides with empty d shells, and TASK averaged −0.7 in oxides and fluorides. VASP gives the levels, and our own scripts find the band edges. Any check in GPAW calls Libxc through a wrapper of our own for LAK and HLE17, and makes some of its PAW files afresh."}, "structure": {"cell": {"a": 12.62}, "sites": [["Cd", "8c", 0.2186, 0.2186, 0.2186], ["Cd", "24d", 0.0139, 0.7485, 0.4742], ["As", "8c", 0.101, 0.101, 0.101], ["As", "8c", 0.4453, 0.4453, 0.4453], ["Br", "24d", 0.0679, 0.7389, 0.6888]], "relaxed_in": "r²SCAN+rVV10", "starting_structure": "a measured one from the Crystallography Open Database"}, "values": {"band_gap_in_TASK_in_eV": 2.31, "excess_of_the_least_direct_gap_over_the_band_gap_in_TASK_in_eV": 0}, "notes_on_the_results": {"notes": ["Band gap in TASK, by VASP, on the structure that r²SCAN+rVV10 gave: 2.31 eV, direct, at Γ.", "Band gap in r²SCAN+rVV10 itself, by our DFT code in the ground state: 1.45 eV, direct, at Γ."]}, "run_times": {"this_calculation": ["VASP, TASK ground state and band-edge search (72 atoms, 2×2×2 k-mesh): 86 min on 60 vCPUs (AMD EPYC)."]}}